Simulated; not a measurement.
{"formula": "YSc4Al5", "space_group": "P4/mmm", "property": "vacancy", "of": {"defect": "Al vacancy", "site": ["Al", "2h", 0.5, 0.5, 0.1146], "charge": 0}, "method": {"name": "r²SCAN supercell, relaxed in a fixed cell", "program": "dft", "known_error": "In 25 pure metals the vacancy's energy was 0.3 eV from the measured one on average and up to 1.1 eV off; no alloy or metallic compound was checked, and of magnetic compounds only two oxides, whose O vacancies were 0.3 and 0.9 eV too high."}, "notes": ["It is in a supercell of 80 atoms that repeats every 9.7 Å.", "In the compound the chemical potential of Al is at most its element's, and wherever it is lower, the vacancy costs less by as much.", "An element's sites are numbered in the order in which the structure lists them."], "structure": {"cell": {"a": 3.424, "c": 17.028}, "sites": [["Y", "1a", 0, 0, 0], ["Sc", "2g", 0, 0, 0.2098], ["Sc", "2g", 0, 0, 0.4034], ["Al", "1d", 0.5, 0.5, 0.5], ["Al", "2h", 0.5, 0.5, 0.1146], ["Al", "2h", 0.5, 0.5, 0.3067]], "relaxed_in": "r²SCAN", "starting_structure": "a calculated one from the Alexandria database"}, "values": {"formation_energy_with_its_atom_put_in_its_element_eV": 1.23, "the_same_with_no_atom_moved_eV": 1.53, "element_as": "fcc Al (space group Fm-3m)", "change_of_net_moment_muB": 0.0}, "ground_state": {"method": "r²SCAN", "program": "dft", "energy_above_hull_meV_per_atom": 21, "magnetic_order": "none"}, "notes_on_the_results": {"notes": ["Of the sites that DFT relaxed, the cheapest is Al2. The energy with no atom moved is rough, since it adds the gain by relaxing as found on the relaxation's coarser k-points.", "Relaxing moves the nearest atoms: 4 Sc by 0.14 Å inwards; 4 Y by 0.07 Å inwards; 5 Al by 0.02 Å outwards on average.", "The final run's finer k-points raised the vacancy's energy by 0.08 eV, which is included. A learned potential (PET-OMat) gave DFT its first guesses, and found no other low minimum by pushing the atoms around this vacancy. Also relaxed: Al3, 0.21 eV higher (its largest move is Sc's 0.12 Å); Al1, 0.27 eV higher (its largest move is Sc's 0.11 Å). That comparison is only on the relaxation's coarser k-points."]}, "run_times": {"this_property": ["The learned potential PET-OMat, relaxations of a supercell with a vacancy (79 atoms, 3 defect positions): 64 s on 16 vCPUs (AMD EPYC).", "r²SCAN relaxation in a fixed cell, 4 runs (18 k-points): from 30 s (79 atoms, 4 steps) to 52 s (79 atoms, 5 steps) on 16 vCPUs (AMD EPYC), summing to 2.8 min.", "r²SCAN single point, 10 runs (79 atoms): from 22 s (18 k-points) to 63 s (18 k-points, spin-polarised) on 16 vCPUs, summing to 8.2 min.", "r²SCAN single point, 2 runs (10 atoms): 11 s (144 k-points) and 20 s (800 k-points) on 4 vCPUs (AMD EPYC).", "Together these used 3.2 vCPU-hours.", "Its runs, timed or not, include those on the perfect crystal, but not any shared ones behind its element's energy."]}}